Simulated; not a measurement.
{"formula": "W2Mn2Fe2GaAl", "space_group": "P-4m2", "property": "optical response and colour of a metal", "method": {"name": "r²SCAN", "program": "dft", "known_error": "In our tests on 21 metals, its reflectance near 633 nm missed the measured one by 4 percentage points in the median, but by 19 to 28 in copper, TiN and AuAl₂, and in an earlier test by 38 in VN."}, "notes": ["The spectrum is that of independent particles, without local fields or spin–orbit coupling. The free electrons' damping isn't calculated, but taken as 0.1 eV. The transitions between bands are smeared by 0.1 eV, and their lifetimes, which would smooth peaks and dips, are left out.", "A reflectance is a flat surface's at normal incidence, and the colour is that of its mirror reflection in daylight. They and ε are means over polarisations. The film is free-standing and has that mean ε, and the sunlight is AM1.5G. The sphere is far smaller than the wavelength, and a value for a range is a mean over photon energy. The dip is the lowest clear local minimum from 390 to 750 nm, and its place is only rough.", "These are the figures of the magnetic order that is given, and can change much with that order. The plasma energy and colour can be far off if the moments are false.", "The lowest plasmon is taken as the first energy at which ε₁ rises through zero with an ε₂ under 2, or under 5 if that zero is sharp. The strongest peak of energy loss can lie far higher. Over 8 eV ε₁ often grazes zero, so the plasmon can be many eV wide, and another zero could have counted. Its energy hasn't been tested against measurement.", "The remaining notes are on the crystal's structure and ground state.", "r²SCAN puts the magnetic metals Cr, Fe and Co too low in energy beside many of their compounds, so one that has been made can seem unstable, most of all where that element is among its competing phases.", "r²SCAN can give a metal moments that are too large, or that the real one lacks, and can choose the wrong order."], "structure": {"cell": {"a": 4.222, "c": 5.941}, "sites": [["W", "1a", 0, 0, 0], ["W", "1c", 0.5, 0.5, 0.5], ["Mn", "2g", 0, 0.5, 0.25], ["Fe", "2g", 0, 0.5, 0.7495], ["Ga", "1b", 0.5, 0.5, 0], ["Al", "1d", 0, 0, 0.5]], "relaxed_in": "r²SCAN", "starting_structure": "a calculated one from the Open Quantum Materials Database"}, "values": {"unscreened_plasma_energy_of_free_electrons_eV": 3.03, "least_unscreened_plasma_energy_over_polarisations_eV": 1.61, "polarisation_of_plasmon_and_onset": "across c", "lowest_plasmon_eV": 21.21, "interband_onset_eV": null, "reflectance_percent": {"450 nm": 50, "550 nm": 53, "633 nm": 56, "650 nm": 56}, "permittivity_at_633_nm": {"ε1": 3.3, "ε2": 25}, "dip_in_reflectance": {"wavelength_nm": 460, "reflectance_percent": 50}, "interband_ε2": {"0.5 eV": 69, "0.75 eV": 50, "1 eV": 37, "1.25 eV": 33, "1.5 eV": 31, "2 eV": 24, "3 eV": 23, "5 eV": 9.8}, "colour_CIELAB": {"L*": 78, "a*": 2, "b*": 3, "C*": 3}, "sunlight_absorbed_by_an_opaque_piece_percent": 42, "daylight_through_a_10_nm_film_percent": 20, "width_of_hyperbolic_range_eV": 0.0, "absorption_of_a_small_sphere_in_water_um2_per_um3": {"400 to 700 nm": 11, "700 to 1350 nm": 4.0}, "mean_interband_ε2_from_800_to_2500_nm": 42}, "ground_state": {"method": "r²SCAN", "program": "dft", "energy_above_hull_meV_per_atom": 129, "magnetic_order": "antiferromagnetic"}, "notes_on_the_results": {"notes": ["The free electrons' plasma energy is 3.03 eV (3.5 across c and 1.6 along c). The plasmon is given for light polarised across c, where the crystal conducts best. That polarisation's ε₁ first rises through zero at 1.11 eV, but with an ε₂ of 36 that is too damped to count as a plasmon. The lowest zero that is sharp, or has little loss, is the plasmon at 21.21 eV.", "For light polarised across c, the ε₂ of the transitions between bands is already over 1 at 0.3 eV, the lowest energy that is looked at, so no onset is given. A clear window, in which it stays under 1 just above the plasmon, is looked for only where the plasmon lies under 5 eV.", "At 633 nm, by axis, ε is −1.4 + 26i across c and 13 + 23i along c. Depending on the polarisation, it reflects 59% across c and 51% along c, a contrast of 7 points by the unrounded values.", "The absorption of a small sphere of it in water has no strong, clear peak between 0.5 and 5 eV, but rises to 55 μm² per μm³ by 5 eV. The sphere's plasmon needs ε₁ near −3.5 and a small ε₂.", "From 0.3 eV, the lowest energy that is looked at, to 1.11 eV, ε₁ is negative for one polarisation and positive for another, and that is the widest of several such stretches. But to count as hyperbolic it has to be larger in size than ε₂ in both, and no such range is 0.05 eV wide. Within that stretch it comes nearest at 0.30 eV, where ε is −38 + 147i across c and 42 + 50i along c."]}, "run_times": {"this_property": ["r²SCAN single point with independent-particle optics (8 atoms, 810 k-points, 405-point k-mesh for the optics, 119 bands, k·p interpolation between the k-points, spin-polarised): 64 s on 16 vCPUs (AMD EPYC)."]}}